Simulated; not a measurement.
{"formula": "Rb3Mn2Se4", "space_group": "C2/c", "property": "plasma frequency and Fermi velocity", "method": {"name": "r²SCAN+rVV10", "program": "The DFT code and BoltzTraP2 26.3.1", "known_error": "In our tests on 28 metals, its plasma frequencies missed the measured ones by 13% in the median and were mostly too high, most of all in the magnets Fe and FeSn, at 1.7 and 2.6 times the measured."}, "notes": ["BoltzTraP2 interpolated the bands from 2151 irreducible k-points. The sums over the Fermi surface are at 300 K, without spin–orbit coupling. The plasma frequency is Drude's, unscreened. All electrons are taken to have one mean free path λ, which isn't calculated. Correlations that make electrons heavier are left out.", "These are the figures of the magnetic order that is given, and can change much with that order.", "The remaining notes are on the crystal's structure and ground state.", "r²SCAN+rVV10 can give a metal moments that are too large, or that the real one lacks, and can choose the wrong order."], "caution": "Some of these results are doubtful; see the notes after them.", "values": {"plasma_frequency_eV": 0.84, "rms_fermi_velocity_1e5_m_per_s": 1.73, "resistivity_times_mean_free_path_1e-16_ohm_m2": 145, "lowest_plasma_frequency_eV": 0.31, "highest_plasma_frequency_eV": 1.39, "resistivity_times_mean_free_path_along_best_axis_1e-16_ohm_m2": 62.7, "resistivity_times_mean_free_path_along_worst_axis_1e-16_ohm_m2": 485}, "structure": {"cell": {"a": 14.857, "b": 10.995, "c": 6.891, "beta": 92.59}, "sites": [["Rb", "4e", 0, 0.0971, 0.25], ["Rb", "8f", 0.116, 0.3663, 0.5267], ["Mn", "8f", 0.2138, 0.1263, 0.9412], ["Se", "8f", 0.1252, 0.3125, 0.0157], ["Se", "8f", 0.1728, 0.0666, 0.6017]], "relaxed_in": "r²SCAN+rVV10", "starting_structure": "a calculated one from the Alexandria database"}, "ground_state": {"method": "r²SCAN+rVV10", "program": "dft", "energy_above_hull_meV_per_atom": 41, "magnetic_order": "antiferromagnetic"}, "notes_on_the_results": {"notes": ["The plasma frequency is 1.39 eV along c, 0.34 normal to the bc plane and 0.31 along b, with a root mean square of 0.84. On their own k-mesh, these sums have 0.29 states per eV and atom at the Fermi level.", "The resistivity times λ is 62.7 × 10⁻¹⁶ Ω m² along c, 383 normal to the bc plane and 485 along b, with a harmonic mean of 145.", "Its free electrons move almost only along one direction. Such a metal often opens a gap by a Peierls distortion, which needs a larger cell or less symmetry than the relaxation allows."]}, "run_times": {"this_property": ["r²SCAN+rVV10 single point with band energies, 13 runs (18 atoms, 180 k-points, spin-polarised): from 2.6 min (bands at 44 k-points) to 8.4 min (bands at 537 k-points) on 16 vCPUs (Intel Xeon), summing to 72 min.", "BoltzTraP2, band interpolation and Boltzmann transport, 5 runs (18 atoms, 8 bands): from 2 s (109 irreducible k-points) to 28 s (2,151 irreducible k-points) on 4 vCPUs (AMD EPYC), summing to 40 s.", "Together these used 19 vCPU-hours."]}}